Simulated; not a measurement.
{"formula": "YCo2Ga3", "space_group": "Cmcm", "property": "magnetic ground state among collinear orders", "method": {"name": "r²SCAN", "program": "dft", "known_error": "On metals of V to Ni other than oxides and halides in our tests, it told rightly whether a magnet has a net moment or is an antiferromagnet in 82 of 96, made strong magnets' net moments 14% too large on average, and gave moments to 13 of 22 that have no magnetic order. Its competing phases and elements may have used any of our builds. Put on one zero, their energies agreed within 0.13 meV per atom in nine of ten, but about one magnetic run in fifty ended in another state."}, "notes": ["The moments are spins alone, and a site's is that within a sphere whose radius is about 0.4 of its atom's shortest bond.", "r²SCAN puts the magnetic metals Cr, Fe and Co too low in energy beside many of their compounds, so one that has been made can seem unstable, most of all where that element is among its competing phases.", "Plain r²SCAN's moments in the antiferromagnetic metals that we tested were about right where the measured ones are large, but 1 to 2 μB too high where those are about 2 μB or less. Plain r²SCAN also gives moments, small or large, to many metals that have no magnetic order."], "caution": "Some of these results are doubtful; see the notes after them.", "values": {"magnetic_order": "antiferromagnetic", "kind_of_order_is_decided_in_this_method": true, "net_moment_μB_per_formula_unit": 0.0, "site_moments_μB": {"Co": [0.88, -0.88]}, "list_of_orders": [{"order": "the ground state's order (spins opposed in all of the Co–Co pairs at 2.63 Å, all at 3.87 Å and all at 3.98 Å)", "energy_meV_per_magnetic_atom": -12.2}, {"order": "spins opposed in all of the Co–Co pairs at 2.63 Å, all at 3.87 Å and none at 3.98 Å (0.6 μB on Co)", "energy_meV_per_magnetic_atom": -2.5}, {"order": "spins opposed in half of the Co–Co pairs at 2.63 Å, all at 3.87 Å and none at 3.98 Å (0.5 μB on Co)", "energy_meV_per_magnetic_atom": -2.2}, {"order": "spins opposed in half of the Co–Co pairs at 2.63 Å, all at 3.87 Å and all at 3.98 Å (0.3 μB on Co)", "energy_meV_per_magnetic_atom": -0.2}, {"order": "no moments", "energy_meV_per_magnetic_atom": 0}]}, "structure": {"cell": {"a": 9.203, "b": 7.694, "c": 5.293}, "sites": [["Y", "4c", 0, 0.1483, 0.25], ["Co", "8e", 0.2831, 0, 0], ["Ga", "4c", 0, 0.5323, 0.25], ["Ga", "8g", 0.1804, 0.7802, 0.25]], "relaxed_in": "r²SCAN", "starting_structure": "a calculated one from the Open Quantum Materials Database"}, "ground_state": {"method": "r²SCAN", "program": "dft", "energy_above_hull_meV_per_atom": 53}, "notes_on_the_results": {"notes": ["By their coarse meshes of k-points, the list's energies can be several meV off.", "Spins are opposed in all of the Co–Co pairs at 2.65 Å. The spins form alternating (111) layers, 2.0 Å apart.", "This is the lowest state found from 19 collinear starts. The list's distances and energies, per Co, are from rougher runs with fewer k-points, on the structure relaxed from parallel spins. With the two compared states relaxed and with the full k-points, this state lies 14.9 meV per Co below the state without moments. The list leaves out further states, from +20 up."]}}